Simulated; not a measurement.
{"series": "Ions by the loss of X from Zn(dmp)X, in the gas", "what_changes": "the ligand X", "about": "These values are gathered from the members' own records, and the series may have further members that aren't given here. A pair of members is compared in the methods that have both. The methods disagree on it if two put it in opposite orders, each by more than any stated margin, and it's otherwise too close to tell if one is within that margin. Signs are counted likewise. A percentage is null where the mean size is within the margin. Agreement between methods doesn't show that they're right.", "quantities": [{"quantity": "the threshold at 0 K of dissociative attachment, with the electron on what is lost, in eV", "methods_and_checks": ["A threshold is the least energy that an electron has to bring for the parts at rest, with no barrier or resonance calculated, and a negative one means that the step gives out energy. Single points in PySCF, in a triple-zeta basis with diffuse functions (quadruple zeta for CCSD(T)), on ωB97X-D3(BJ) structures, with a shared spin–orbit shift and, unless the value is vertical, zero-point energy. A member may never have been made. Each ion has the lowest form that any start reached. Other isomers weren't searched for, and may lie lower. Thresholds of attachment aren't checked against measurements."], "members": [{"member": "e⁻ + ZnMe(dmp) → Zn(dmp) + CH3⁻ (X = Me)", "ωB97M-V": 3.17, "PBE0-D3(BJ)": 3.15, "r²SCAN-D4": 3.08, "B2GP-PLYP-D3(BJ)": 3.16}, {"member": "e⁻ + ZnCl(dmp) → Zn(dmp) + Cl⁻ (X = Cl)", "ωB97M-V": 1.36, "PBE0-D3(BJ)": 1.33, "r²SCAN-D4": 1.3, "B2GP-PLYP-D3(BJ)": 1.37}, {"member": "e⁻ + Zn(dmp)2 → Zn(dmp) + dmp⁻ (X = dmp, 3-dimethylaminopropyl)", "ωB97M-V": 3.35, "PBE0-D3(BJ)": 3.3, "r²SCAN-D4": 3.21, "B2GP-PLYP-D3(BJ)": 3.38}], "agreement": {"margin": 0.05, "all methods": {"on_each_member's_sign": {"agree": 3, "disagree": 0}, "on_each_pair's_order": {"agree": 3, "disagree": 0}}, "PBE0-D3(BJ) against ωB97M-V": {"on_each_member's_sign": {"agree": 3, "disagree": 0}, "on_each_pair's_order": {"agree": 3, "disagree": 0}, "mean_difference": -0.0333, "mean_absolute_difference_as_percent_of_the_mean_size": 1.3, "mean_absolute_difference_in_changes_between_members_as_percent_of_their_mean_size": 1.5}, "r²SCAN-D4 against ωB97M-V": {"on_each_member's_sign": {"agree": 3, "disagree": 0}, "on_each_pair's_order": {"agree": 3, "disagree": 0}, "mean_difference": -0.0967, "mean_absolute_difference_as_percent_of_the_mean_size": 3.7, "mean_absolute_difference_in_changes_between_members_as_percent_of_their_mean_size": 4.0}, "B2GP-PLYP-D3(BJ) against ωB97M-V": {"on_each_member's_sign": {"agree": 3, "disagree": 0}, "on_each_pair's_order": {"agree": 3, "disagree": 0}, "mean_difference": 0.01, "mean_absolute_difference_as_percent_of_the_mean_size": 0.6, "mean_absolute_difference_in_changes_between_members_as_percent_of_their_mean_size": 2.0}}}, {"quantity": "the threshold at 0 K of dissociative ionisation, in eV", "methods_and_checks": ["A threshold is the least energy that an electron has to bring for the parts at rest, with no barrier or resonance calculated, and a negative one means that the step gives out energy. Single points in PySCF, in a triple-zeta basis with diffuse functions (quadruple zeta for CCSD(T)), on ωB97X-D3(BJ) structures, with a shared spin–orbit shift and, unless the value is vertical, zero-point energy. A member may never have been made. Each ion has the lowest form that any start reached. Other isomers weren't searched for, and may lie lower. The check that follows covers only the members that are marked as within it. On 16 measured thresholds of dissociative ionisation (of halomethanes, three hydrides and three carbonyls), ωB97M-V is off by a mean of 0.25 eV (2.1%), which passes the limit of 3% that was set beforehand, as do its trends."], "members": [{"member": "e⁻ + ZnMe(dmp) → Zn(dmp)⁺ + CH3 + 2 e⁻ (X = Me)", "ωB97M-V": 8.86, "PBE0-D3(BJ)": 8.73, "r²SCAN-D4": 8.69, "B2GP-PLYP-D3(BJ)": 8.7}, {"member": "e⁻ + ZnCl(dmp) → Zn(dmp)⁺ + Cl + 2 e⁻ (X = Cl)", "ωB97M-V": 10.58, "PBE0-D3(BJ)": 10.51, "r²SCAN-D4": 10.62, "B2GP-PLYP-D3(BJ)": 10.46}, {"member": "e⁻ + Zn(dmp)2 → Zn(dmp)⁺ + dmp + 2 e⁻ (X = dmp, 3-dimethylaminopropyl)", "ωB97M-V": 9.02, "PBE0-D3(BJ)": 8.84, "r²SCAN-D4": 8.82, "B2GP-PLYP-D3(BJ)": 8.91}], "agreement": {"margin": 0.05, "all methods": {"on_each_member's_sign": {"agree": 3, "disagree": 0}, "on_each_pair's_order": {"agree": 3, "disagree": 0}}, "PBE0-D3(BJ) against ωB97M-V": {"on_each_member's_sign": {"agree": 3, "disagree": 0}, "on_each_pair's_order": {"agree": 3, "disagree": 0}, "mean_difference": -0.127, "mean_absolute_difference_as_percent_of_the_mean_size": 1.3, "mean_absolute_difference_in_changes_between_members_as_percent_of_their_mean_size": 6.4}, "r²SCAN-D4 against ωB97M-V": {"on_each_member's_sign": {"agree": 3, "disagree": 0}, "on_each_pair's_order": {"agree": 3, "disagree": 0}, "mean_difference": -0.11, "mean_absolute_difference_as_percent_of_the_mean_size": 1.4, "mean_absolute_difference_in_changes_between_members_as_percent_of_their_mean_size": 14.0}, "B2GP-PLYP-D3(BJ) against ωB97M-V": {"on_each_member's_sign": {"agree": 3, "disagree": 0}, "on_each_pair's_order": {"agree": 3, "disagree": 0}, "mean_difference": -0.13, "mean_absolute_difference_as_percent_of_the_mean_size": 1.4, "mean_absolute_difference_in_changes_between_members_as_percent_of_their_mean_size": 2.9}}}, {"quantity": "the threshold at 0 K of dissociative attachment, with the electron on what remains, in eV", "methods_and_checks": ["A threshold is the least energy that an electron has to bring for the parts at rest, with no barrier or resonance calculated, and a negative one means that the step gives out energy. Single points in PySCF, in a triple-zeta basis with diffuse functions (quadruple zeta for CCSD(T)), on ωB97X-D3(BJ) structures, with a shared spin–orbit shift and, unless the value is vertical, zero-point energy. A member may never have been made. Each ion has the lowest form that any start reached. Other isomers weren't searched for, and may lie lower. Thresholds of attachment aren't checked against measurements."], "members": [{"member": "e⁻ + ZnMe(dmp) → Zn(dmp)⁻ (rearranged) + CH3 (X = Me)", "note": "Zn(dmp)⁻ has 1 stretched or broken Zn–N bond (4.83 Å). So this value isn't comparable with an intact ion's.", "ωB97M-V": 2.68, "PBE0-D3(BJ)": 2.6, "r²SCAN-D4": 2.52, "B2GP-PLYP-D3(BJ)": 2.65}, {"member": "e⁻ + ZnCl(dmp) → Zn(dmp)⁻ (rearranged) + Cl (X = Cl)", "note": "Zn(dmp)⁻ has 1 stretched or broken Zn–N bond (4.83 Å). So this value isn't comparable with an intact ion's.", "ωB97M-V": 4.41, "PBE0-D3(BJ)": 4.38, "r²SCAN-D4": 4.45, "B2GP-PLYP-D3(BJ)": 4.42}, {"member": "e⁻ + Zn(dmp)2 → Zn(dmp)⁻ (rearranged) + dmp (X = dmp, 3-dimethylaminopropyl)", "note": "Zn(dmp)⁻ has 1 stretched or broken Zn–N bond (4.83 Å). So this value isn't comparable with an intact ion's.", "ωB97M-V": 2.85, "PBE0-D3(BJ)": 2.71, "r²SCAN-D4": 2.66, "B2GP-PLYP-D3(BJ)": 2.86}], "agreement": {"margin": 0.05, "all methods": {"on_each_member's_sign": {"agree": 3, "disagree": 0}, "on_each_pair's_order": {"agree": 3, "disagree": 0}}, "PBE0-D3(BJ) against ωB97M-V": {"on_each_member's_sign": {"agree": 3, "disagree": 0}, "on_each_pair's_order": {"agree": 3, "disagree": 0}, "mean_difference": -0.0833, "mean_absolute_difference_as_percent_of_the_mean_size": 2.5, "mean_absolute_difference_in_changes_between_members_as_percent_of_their_mean_size": 6.4}, "r²SCAN-D4 against ωB97M-V": {"on_each_member's_sign": {"agree": 3, "disagree": 0}, "on_each_pair's_order": {"agree": 3, "disagree": 0}, "mean_difference": -0.103, "mean_absolute_difference_as_percent_of_the_mean_size": 3.9, "mean_absolute_difference_in_changes_between_members_as_percent_of_their_mean_size": 13.3}, "B2GP-PLYP-D3(BJ) against ωB97M-V": {"on_each_member's_sign": {"agree": 3, "disagree": 0}, "on_each_pair's_order": {"agree": 3, "disagree": 0}, "mean_difference": -0.00333, "mean_absolute_difference_as_percent_of_the_mean_size": 0.5, "mean_absolute_difference_in_changes_between_members_as_percent_of_their_mean_size": 2.3}}}]}